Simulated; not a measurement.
{"formula": "CsCrCl3", "space_group": "C2/c", "property": "relaxed structure and formation energy", "method": {"name": "r²SCAN+U+rVV10 (U = 1 eV on Cr)", "program": "dft", "known_error": "On oxides and halides with a U in our tests, it missed measured formation enthalpies by 0.03 eV per atom and volumes by 2% on average. Its competing phases and elements may have used any of our builds. Put on one zero, their energies agreed within 0.13 meV per atom in nine of ten, but about one magnetic run in fifty ended in another state."}, "notes": ["A learned potential took the relaxation's first steps, and DFT finished it. No distortion of lower symmetry was looked for, except any that an order of spins or orbitals brings, so the crystal may be unstable against one.", "The hull is built from a list of measured and predicted phases of these elements, in the same method. Most of those were relaxed by a learned potential and then loosely by DFT, which in a few left the potential's cell as it was.", "The energies of the metals with a U, and of O₂, F₂ and Cl₂, each have a shift that is fitted to measured formation enthalpies.", "A label such as Cl1 counts that element's sites, in the structure's order.", "The formation energy is relative to bcc Cs, Cr's fitted energy and Cl₂'s fitted energy.", "Its gap is called direct or indirect in the zone of the magnetic cell, which is twice as large as the crystal's primitive cell and folds its bands.", "In our tests on five chlorides and bromides, the gap in r²SCAN with a U was up to 1.5 eV too narrow.", "r²SCAN+U+rVV10 can choose the wrong magnetic order, or give one to a crystal that really has none.", "With a U, an order of the d orbitals can distort a crystal far more than it really does."], "caution": "Some of these results are doubtful; see the notes after them.", "structure": {"cell": {"a": 7.249, "b": 12.278, "c": 6.157, "beta": 92.73}, "sites": [["Cs", "4e", 0, 0.3366, 0.25], ["Cr", "4a", 0, 0, 0], ["Cl", "4e", 0, 0.8464, 0.25], ["Cl", "8f", 0.2431, 0.0841, 0.218]], "relaxed_in": "r²SCAN+U+rVV10 (U = 1 eV on Cr)", "before_relaxation": {"source": "a calculated one from the Materials Project", "space_group": "C2/m", "cell": {"a": 12.649, "b": 7.255, "c": 6.26, "beta": 91.72}, "sites": [["Cs", "4i", 0.3326, 0, 0.2506], ["Cr", "2a", 0, 0, 0], ["Cr", "2c", 0, 0, 0.5], ["Cl", "4i", 0.1604, 0, 0.7089], ["Cl", "8j", 0.0765, 0.2327, 0.2324]]}}, "values": {"formation_energy_eV_per_atom": -1.801, "energy_above_hull_meV_per_atom": 0, "band_gap_eV": 1.62, "gap_is_direct": false, "least_direct_gap_eV": 1.64, "density_g_per_cm3": 3.53, "volume_Å3_per_atom": 27.37, "magnetic_order": "antiferromagnetic", "kind_of_order_is_decided_in_this_method": true, "net_moment_μB_per_formula_unit": 0.0, "dimensions_of_bonding": 3, "is_polar": false, "nearest_neighbours_Å": {"Cr–Cl": 2.4, "Cs–Cl": 3.56}, "neighbours": {"Cs": "12 Cl at 3.56 to 3.82 Å [CsCl₁₂ anticuboctahedron]", "Cr": "6 Cl (2 at 2.40, 2 at 2.43 and 2 at 2.73 Å) and 2 Cr at 3.08 Å [CrCl₆ octahedron, uneven bonds, angles 83 to 97°]", "Cl1": "2 Cr at 2.43 Å (78° apart) and 4 Cs (2 at 3.63 and 2 at 3.81 Å)", "Cl2": "2 Cr at 2.40 and 2.73 Å (73° apart) and 4 Cs at 3.56 to 3.82 Å"}, "lowest_mixture_of_other_formulas": [{"formula": "Cs2CrCl4", "space_group": "Cmce", "share_of_atoms": 0.7, "formation_energy_eV_per_atom": -1.952, "structure_is_by_analogy": true}, {"formula": "CrCl2", "space_group": "Pnnm", "share_of_atoms": 0.3, "formation_energy_eV_per_atom": -1.346, "structure_is_from": "the Materials Project"}], "energy_above_that_mixture_meV_per_atom": -31}, "measured": ["Measured on CsCrCl3 (P63mc): volume 28.38 Å³/atom (diffraction)."], "notes_on_the_results": {"notes": ["The crystal's relaxation began in space group C2/m with 10 atoms in the primitive cell, and didn't keep that symmetry.", "Through its 6 Cl, Cr shares faces with 2 Cr. That count leaves out Cs.", "Another structure of this formula, one from the Materials Project in space group C2/m, lies 3 meV per atom above the crystal, which counts as a tie, and has nearly the same volume.", "Occupations of the d shells' natural orbitals, out of 1 for each spin, with U = 1 eV on Cr: Cr, majority 0.99 × 2, 0.98 × 2, 0.27 and minority 0.17, 0.09, 0.06, 0.05, 0.04.", "The electrons with a U may settle in several states, and this is the lowest that a search found in this cell. The orbitals with a U have less symmetry than the starting structure, and the atoms were free to follow."]}, "run_times": {"relaxation_and_ground_state": ["r²SCAN+U+rVV10 single point, 13 runs (10 atoms, spin-polarised): from 12 s (32 k-points, light settings) to 20 s (36 k-points) on 4 vCPUs (AMD EPYC), summing to 3.4 min.", "r²SCAN+U+rVV10 single point, 27 runs (spin-polarised): from 7 s (20 atoms, 24 k-points, light settings) to 36 s (20 atoms, 72 k-points) on 16 vCPUs (AMD EPYC), summing to 5.8 min.", "r²SCAN+U+rVV10 search for the lowest filling of the orbitals, 3 runs (spin-polarised, light settings): from 30 s (10 atoms, 9 k-points) to 37 s (20 atoms, 6 k-points) on 4 vCPUs (AMD EPYC), summing to 1.7 min.", "r²SCAN+U+rVV10 relaxation, 9 runs (spin-polarised): from 14 s (10 atoms, 36 k-points, 7 steps) to 54 s (20 atoms, 16 k-points, 11 steps) on 16 vCPUs (AMD EPYC), summing to 4.0 min.", "r²SCAN+U+rVV10 single point with band energies, 3 runs (20 atoms, 72 k-points, spin-polarised): from 31 s (bands at 31 k-points) to 43 s (bands at 74 k-points) on 16 vCPUs (AMD EPYC), summing to 1.8 min.", "Together these used 3.4 vCPU-hours."]}}